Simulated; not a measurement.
{"formula": "BaSeS", "space_group": "Cmcm", "property": "one free layer's structure and bands, and the energy to peel it off the crystal", "method": {"name": "r²SCAN+rVV10, with HSE06 for the gap that is marked so", "program": "dft", "known_error": "In our tests its exfoliation energies lay within the wide scatter of measurements for three crystals and 35% under the one measurement for a fourth, the gaps of 11 monolayers were on average a fifth narrower than tunnelling spectra give on a substrate (which itself narrows them), and the ionisation energies of three dichalcogenides were within 0.15 eV of the usual values on a substrate, so that with the narrow gaps their affinities came out 0.4 to 0.6 eV too large, while wide-gap BN's ionisation energy was 1.5 eV too small. Those tests were all without HSE06."}, "notes": ["The layer's values leave out spin–orbit coupling.", "The shortest contact between the crystal's layers is Se–Se.", "The layer was relaxed with about 14 Å of vacuum between its images, keeping its symmetry, and wasn't tested for distortions or unstable vibrations. Its cell is converged to about 0.3% by its stress, with any steps made between relaxations in fixed cells.", "The space group and the ground state are the bulk crystal's, as are the sizes of the errors in the later notes, though their warnings about the method hold for the layer too.", "The remaining notes are on the crystal's structure and ground state.", "The gap in r²SCAN+rVV10 is typically 20 to 30% too narrow, by our tests."], "caution": "Some of these results are doubtful; see the notes after them.", "values": {"exfoliation_energy_meV_per_Å2": 23.2, "exfoliation_energy_meV_per_atom": 74, "exfoliation_energy_from_a_better_stacking_meV_per_Å2": 24.2, "layer_band_gap_eV": 1.75, "layer_gap_is_direct": false, "layer_least_direct_gap_eV": 1.87, "layer_valence_top_at": "a point 0.8 of the way from Γ to X", "layer_conduction_bottom_at": "Γ", "layer_band_gap_hse06_eV": 2.34, "layer_ionisation_energy_eV": 5.0, "layer_electron_affinity_eV": 3.25, "layer_magnetic_order": "none", "layer_thickness_between_outermost_nuclei_Å": 6.93, "layer_strain_when_freed_percent": {"least": -0.1, "greatest": 0.1}, "layer_spacing_in_the_crystal_Å": 9.51, "shortest_contact_between_layers_Å": 3.37}, "structure": {"free_layer": {"layer_group_in_its_standard_setting": "p4/nmm", "cell": {"a": 4.363, "b": 4.363, "gamma": 90.0}, "columns": ["element", "x", "y", "height_Å"], "atoms": [["Ba", 0.0, 0.0, -2.097], ["Ba", 0.5, 0.5, 2.097], ["Se", 0.5, 0.5, -3.467], ["Se", 0.0, 0.0, 3.467], ["S", 0.5, 0.5, -1.21], ["S", 0.0, 0.0, 1.21]], "relaxed_in": "r²SCAN+rVV10"}, "bulk_crystal": {"cell": {"a": 4.366, "b": 19.017, "c": 4.361}, "sites": [["Ba", "4c", 0, 0.1399, 0.25], ["Se", "4c", 0, 0.4325, 0.25], ["S", "4c", 0, 0.3127, 0.25]], "relaxed_in": "r²SCAN+rVV10", "starting_structure": "a calculated one from the Alexandria database"}}, "ground_state": {"method": "r²SCAN+rVV10", "program": "dft", "energy_above_hull_meV_per_atom": 55, "magnetic_order": "none"}, "notes_on_the_results": {"notes": ["By an estimate from runs of rigid layers, the crystal would gain 1.0 meV/Å² by sliding its layers to another stacking.", "Where the edges lie is less sure than the gap, since other valleys may come close.", "In HSE06, by the DFT code, at the same positions and without spin–orbit coupling, the layer's gap is 2.34 eV, indirect by 0.12 eV. The crystal's gap in HSE06 is 1.84 eV."]}, "run_times": {"this_property": ["r²SCAN+rVV10 single point, 19 runs (6 atoms): from 8 s to 17 s (both of those: 108 k-points) on 4 vCPUs (AMD EPYC), summing to 3.9 min.", "r²SCAN+rVV10 relaxation in a fixed cell, 2 runs (6 atoms, 36 k-points, cell with vacuum): 13 s (4 steps) and 14 s (5 steps) on 4 vCPUs (AMD EPYC).", "r²SCAN+rVV10 single point with band energies, 2 runs (6 atoms, 36 k-points, cell with vacuum): 10 s (bands at 14 k-points) and 19 s (bands at 39 k-points) on 4 vCPUs (AMD EPYC).", "HSE06 single point with band energies, 2 runs (6 atoms): 19 s (100 k-points, bands at 7 k-points) and 21 s (36 k-points, bands at 1 k-point) on 16 vCPUs (AMD EPYC).", "Together these used 30 vCPU-minutes."]}}